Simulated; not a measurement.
{"formula": "MgTiCo2", "space_group": "P4/mmm", "property": "optical response and colour of a metal", "method": {"name": "r²SCAN", "program": "dft", "known_error": "In our tests on 21 metals, its reflectance near 633 nm missed the measured one by 4 percentage points in the median, but by 19 to 28 in copper, TiN and AuAl₂, and in an earlier test by 38 in VN."}, "notes": ["The spectrum is that of independent particles, without local fields or spin–orbit coupling. The free electrons' damping isn't calculated, but taken as 0.1 eV. The transitions between bands are smeared by 0.1 eV, and their lifetimes, which would smooth peaks and dips, are left out.", "A reflectance is a flat surface's at normal incidence, and the colour is that of its mirror reflection in daylight. They and ε are means over polarisations. The film is free-standing and has that mean ε, and the sunlight is AM1.5G. The sphere is far smaller than the wavelength, and a value for a range is a mean over photon energy. The dip is the lowest clear local minimum from 390 to 750 nm, and its place is only rough.", "These are the figures of the magnetic order that is given, and can change much with that order. The plasma energy and colour can be far off if the moments are false.", "The lowest plasmon is taken as the first energy at which ε₁ rises through zero with an ε₂ under 2, or under 5 if that zero is sharp. The strongest peak of energy loss can lie far higher. Over 8 eV ε₁ often grazes zero, so the plasmon can be many eV wide, and another zero could have counted. Its energy hasn't been tested against measurement.", "The remaining notes are on the crystal's structure and ground state.", "r²SCAN puts the magnetic metals Cr, Fe and Co too low in energy beside many of their compounds, so one that has been made can seem unstable, most of all where that element is among its competing phases.", "r²SCAN can give a metal moments that are too large, or that the real one lacks, and can choose the wrong order."], "caution": "The crystal's structure or ground state is in some doubt; see the notes after the results.", "values": {"unscreened_plasma_energy_of_free_electrons_eV": 3.64, "least_unscreened_plasma_energy_over_polarisations_eV": 2.17, "polarisation_of_plasmon_and_onset": "across c", "lowest_plasmon_eV": 14.81, "interband_onset_eV": null, "reflectance_percent": {"450 nm": 51, "550 nm": 56, "633 nm": 57, "650 nm": 58}, "permittivity_at_633_nm": {"ε1": 2.9, "ε2": 25}, "dip_in_reflectance": {"wavelength_nm": 400, "reflectance_percent": 48}, "interband_ε2": {"0.5 eV": 13, "0.75 eV": 14, "1 eV": 20, "1.25 eV": 26, "1.5 eV": 30, "2 eV": 24, "3 eV": 17, "5 eV": 8.6}, "colour_CIELAB": {"L*": 79, "a*": -1, "b*": 4, "C*": 4}, "sunlight_absorbed_by_an_opaque_piece_percent": 46, "daylight_through_a_10_nm_film_percent": 19, "width_of_hyperbolic_range_eV": 0.24, "absorption_of_a_small_sphere_in_water_um2_per_um3": {"400 to 700 nm": 12, "700 to 1350 nm": 3.6}, "mean_interband_ε2_from_800_to_2500_nm": 21}, "structure": {"cell": {"a": 3.002, "c": 6.014}, "sites": [["Mg", "1a", 0, 0, 0], ["Ti", "1b", 0, 0, 0.5], ["Co", "2h", 0.5, 0.5, 0.2739]], "relaxed_in": "r²SCAN", "starting_structure": "a calculated one from the Alexandria database"}, "ground_state": {"method": "r²SCAN", "program": "dft", "energy_above_hull_meV_per_atom": 35, "magnetic_order": "antiferromagnetic"}, "notes_on_the_results": {"notes": ["The free electrons' plasma energy is 3.64 eV (4.2 across c and 2.2 along c). The plasmon is given for light polarised across c, where the crystal conducts best. That polarisation's ε₁ first rises through zero at 0.73 eV, but with an ε₂ of 14 that is too damped to count as a plasmon. The lowest zero that is sharp, or has little loss, is the plasmon at 14.81 eV.", "Up to 8 eV, the mean ε₂ of the transitions between bands has local peaks of 33 at 1.6 eV and 21 at 3.4 eV. For light polarised across c, the ε₂ of the transitions between bands is already over 1 at 0.3 eV, the lowest energy that is looked at, so no onset is given. A clear window, in which it stays under 1 just above the plasmon, is looked for only where the plasmon lies under 5 eV.", "At 633 nm, by axis, ε is 9.5 + 24i across c and −10 + 25i along c. Depending on the polarisation, it reflects 52% across c and 66% along c, a contrast of 14 points.", "The absorption of a small sphere of it in water has no strong, clear peak between 0.5 and 5 eV, but rises to 63 μm² per μm³ by 5 eV. The sphere's plasmon needs ε₁ near −3.5 and a small ε₂.", "From 0.39 eV to 0.63 eV the crystal is hyperbolic: ε₁ is negative for one polarisation and positive for another, and in both larger in size than ε₂. The loss matters least at 0.45 eV, where ε is −62 + 29i across c and 28 + 22i along c. Its lower end is set by the positive ε₁, and just beyond it ε is 20 + 21i along c. Its upper end is set by the negative ε₁, and just beyond it ε is −13 + 14i across c.", "The remaining notes are on the crystal's structure and ground state.", "Learned potentials relaxed some other structures of this formula and put them higher, and DFT didn't calculate them, so one may still be lower."]}, "run_times": {"this_property": ["r²SCAN single point with independent-particle optics (4 atoms, 3,872 k-points, 968-point k-mesh for the optics, 62 bands, k·p interpolation between the k-points, spin-polarised): 1.8 min on 4 vCPUs (AMD EPYC)."]}}